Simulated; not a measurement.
{"formula": "ErCr4Al8", "space_group": "I4/mmm", "property": "magnetic ground state among collinear orders", "method": {"name": "r²SCAN", "program": "our DFT code", "known_error": "On metals of V to Ni other than oxides and halides in our tests, it told rightly whether a magnet has a net moment or is an antiferromagnet in 82 of 96, made strong magnets' net moments 14% too large on average, and gave moments to 13 of 22 that have no magnetic order. Its competing phases and elements may have used one too. Put on one zero, their energies agreed within 0.13 meV per atom in nine of ten, but about one magnetic run in fifty ended in another state."}, "notes": ["The moments are spins alone, and a site's is that within a sphere whose radius is about 0.4 of its atom's shortest bond.", "Er is calculated as trivalent, with its 4f electrons held in the core, so their moment and levels are left out. Its PAW file is pslibrary's, regenerated with an added f projector that was set by agreement with VASP.", "r²SCAN can give a metal moments that are too large, or that the real one lacks, and can choose the wrong order."], "caution": "Some of these results are doubtful; see the notes after them.", "values": {"magnetic_order_without_4f_moments": "antiferromagnetic", "kind_of_order_is_decided_in_this_method": true, "net_moment_without_4f_moments_μB_per_formula_unit": 0.0, "site_moments_without_4f_moments_μB": {"Cr": [2.87, -2.87]}, "list_of_orders": [{"order": "the ground state's order (spins opposed in all of the Cr–Cr pairs at 2.59 Å and none at 4.49 Å)", "energy_meV_per_magnetic_atom": -498}, {"order": "spins opposed in all of the Cr–Cr pairs at 2.59 Å and half at 4.49 Å", "energy_meV_per_magnetic_atom": -292}, {"order": "spins opposed in all of the Cr–Cr pairs at 2.59 Å and all at 4.49 Å", "energy_meV_per_magnetic_atom": -212}, {"order": "spins opposed in half of the Cr–Cr pairs at 2.59 Å and half at 4.49 Å", "energy_meV_per_magnetic_atom": -134}, {"order": "parallel spins", "energy_meV_per_magnetic_atom": 0}]}, "structure": {"cell": {"a": 8.986, "c": 5.182}, "sites": [["Er", "2a", 0, 0, 0], ["Cr", "8f", 0.25, 0.25, 0.25], ["Al", "8i", 0.3481, 0, 0], ["Al", "8j", 0.2752, 0.5, 0]], "relaxed_in": "r²SCAN", "starting_structure": "a calculated one from the Materials Project"}, "ground_state": {"method": "r²SCAN", "program": "our DFT code", "energy_above_hull_meV_per_atom": 0}, "notes_on_the_results": {"notes": ["By their coarse meshes of k-points, the list's energies can be several meV off.", "Spins are opposed in all of the Cr–Cr pairs at 2.59 Å. The spins form alternating (001) layers, 2.6 Å apart.", "This is the lowest state found from 22 collinear starts. The list's distances and energies, per Cr, are from rougher runs with fewer k-points, on one structure close to the final one. With the two compared states relaxed and with the full k-points, this state lies 405 meV per Cr below parallel spins. The list leaves out further states, from +29 up."]}}